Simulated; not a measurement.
{"formula": "CoPtS4", "space_group": "C2/m", "property": "Bader charges", "method": {"name": "r²SCAN+rVV10, with Bader's analysis of the density", "program": "our DFT code", "known_error": "In our tests on over 100 crystals, our DFT code's and VASP's mean charges of an element differed by 0.01 e in the median, and by about 0.3 e at most, in perchlorates, where our DFT code's match a calculation with all the electrons."}, "notes": ["Sites are numbered by element in the order of the structure's list, and are given only where an element's atoms differ by 0.05 e or more.", "A Bader charge is not an oxidation state: in a salt it's usually smaller, and in an alloy it also counts how the atoms share the space.", "Our own script averages the atoms' charges, and gives any maximum of the density on a bond between two like atoms of a non-metal or metalloid to those atoms.", "Electrons between the atoms, as in an electride, count as an atom's unless the density has a maximum there.", "The values leave out spin–orbit coupling."], "values": {"mean_charges_e": {"Co": 0.78, "Pt": 0.5, "S": -0.32}, "charges_of_unlike_sites_e": {"S1": -0.29, "S2": -0.36}, "mean_basin_volumes_Å3": {"Co": 9.2, "Pt": 15.6, "S": 18.3}}, "structure": {"cell": {"a": 11.236, "b": 3.449, "c": 5.981, "beta": 122.08}, "sites": [["Co", "2a", 0, 0, 0], ["Pt", "2d", 0, 0.5, 0.5], ["S", "4i", 0.1255, 0, 0.4429], ["S", "4i", 0.3786, 0, 0.0315]], "relaxed_in": "r²SCAN+rVV10", "starting_structure": "a calculated one from the Alexandria database"}, "ground_state": {"method": "r²SCAN+rVV10", "program": "our DFT code", "energy_above_hull_meV_per_atom": 73, "magnetic_order": "none"}, "run_times": {"this_property": ["Our DFT code, r²SCAN+rVV10 single point with Bader charges (6 atoms, 980 k-points): 11 s on 16 vCPUs (Intel Xeon)."]}}